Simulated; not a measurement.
{"formula": "CaMg3Au2", "space_group": "Pmc2_1", "property": "plasma frequency and Fermi velocity", "method": {"name": "r²SCAN", "program": "The DFT code and BoltzTraP2 26.3.1", "known_error": "In our tests on 28 metals, its plasma frequencies missed the measured ones by 13% in the median and were mostly too high, most of all in the magnets Fe and FeSn, at 1.7 and 2.6 times the measured."}, "notes": ["BoltzTraP2 interpolated the bands from 2432 irreducible k-points. The sums over the Fermi surface are at 300 K, without spin–orbit coupling. The plasma frequency is Drude's, unscreened. All electrons are taken to have one mean free path λ, which isn't calculated. Correlations that make electrons heavier are left out."], "values": {"plasma_frequency_eV": 5.16, "rms_fermi_velocity_1e5_m_per_s": 7.35, "resistivity_times_mean_free_path_1e-16_ohm_m2": 14.5, "lowest_plasma_frequency_eV": 4.84, "highest_plasma_frequency_eV": 5.34, "resistivity_times_mean_free_path_along_best_axis_1e-16_ohm_m2": 13.4, "resistivity_times_mean_free_path_along_worst_axis_1e-16_ohm_m2": 16.6}, "structure": {"cell": {"a": 4.223, "b": 8.509, "c": 7.217}, "sites": [["Ca", "2a", 0, 0.0841, 0], ["Mg", "2a", 0, 0.3206, 0.3899], ["Mg", "2b", 0.5, 0.1974, 0.6721], ["Mg", "2b", 0.5, 0.4239, 0.0625], ["Au", "2a", 0, 0.3834, 0.7651], ["Au", "2b", 0.5, 0.1273, 0.2951]], "relaxed_in": "r²SCAN", "starting_structure": "a calculated one from the Alexandria database"}, "ground_state": {"method": "r²SCAN", "program": "dft", "energy_above_hull_meV_per_atom": 16, "magnetic_order": "none"}, "notes_on_the_results": {"notes": ["The plasma frequency is 5.34 eV along c, 5.28 along a and 4.84 along b, with a root mean square of 5.16. On their own k-mesh, these sums have 0.41 states per eV and atom at the Fermi level.", "The resistivity times λ is 13.4 × 10⁻¹⁶ Ω m² along a, 13.9 along c and 16.6 along b, with a harmonic mean of 14.5."]}, "run_times": {"this_property": ["r²SCAN single point with band energies, 11 runs (12 atoms, 168 k-points): from 15 s (bands at 60 k-points) to 62 s (bands at 811 k-points) on 16 vCPUs (AMD EPYC), summing to 6.2 min.", "BoltzTraP2, band interpolation and Boltzmann transport, 5 runs (12 atoms, 8 bands): from 7 s (60 irreducible k-points) to 34 s (2,432 irreducible k-points) on 4 vCPUs (Intel Xeon), summing to 71 s.", "Together these used 1.7 vCPU-hours."]}}